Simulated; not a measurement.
{"formula": "Ba4ZrTi3O12", "space_group": "I4mm", "property": "spontaneous polarisation and its reversal", "method": {"name": "r²SCAN, by the Berry phase along a path from a relaxed non-polar structure, at 0 K", "program": "The DFT code, with our own scripts for that structure, the path, the branch and the barrier", "known_error": "In our tests on 22 ferroelectric phases, the polarisation at 0 K was typically 28% from the one measured at finite temperature and usually too high, by half or more in all five with barriers under 5 meV per atom. At worst it was 6.6 times the measured one in SrBi₂Ta₂O₉ and 3.5 times in Sn₂P₂S₆, or 1.9 and 2.3 times other published values, which we took up only after seeing those misses. No measurement tests the barrier or the field."}, "notes": ["The polarisation is the change from the reference, a non-polar structure halfway to the reversed crystal, on the one branch that the Berry phase follows over 5 points of a path from there to the crystal, which are interpolated and not relaxed. It is the charge that this route carries, and one that moves other atoms, or turns whole molecules, can give another size or the opposite sign.", "The reference was relaxed with its symmetry held, and is given with its own axes, origin and order of sites.", "The shifts of the crystal's sites run from the reference to the crystal, and are measured from the mean of the O atoms.", "The reference is the top of the path. Another route could be easier.", "The ideal field comes from the path's steepest slope of the energy against the polarisation, with the whole crystal turning over at once. Real crystals switch at far lower fields, by moving the walls between domains, if they don't break down first.", "The remaining notes are on the crystal's structure and ground state.", "The gap in r²SCAN is typically 20 to 30% too narrow, by our tests."], "caution": "Some of these results are doubtful; see the notes after them.", "structure": {"cell": {"a": 8.073, "c": 8.209}, "sites": [["Ba", "8c", 0.2493, 0.2493, 0], ["Zr", "2a", 0, 0, 0.2525], ["Ti", "2a", 0, 0, 0.7505], ["Ti", "4b", 0, 0.5, 0.2376], ["O", "2a", 0, 0, -0.0004], ["O", "2a", 0, 0, 0.5147], ["O", "4b", 0, 0.5, 0.0163], ["O", "8d", 0.2496, 0, 0.7561], ["O", "8d", 0.2585, 0, 0.2594]], "relaxed_in": "r²SCAN", "starting_structure": "an ordered model of a disordered alloy, made by putting other elements into a structure from the Materials Project or the Crystallography Open Database and relaxing it with the learned potential PET-OMat"}, "values": {"spontaneous_polarisation_μC_per_cm2": 24.5, "switching_barrier_upper_bound_meV_per_atom": 5.9, "polar_well_depth_upper_bound_meV_per_atom": 5.9, "ideal_switching_field_upper_bound_MV_per_cm": 4.4, "its_components_along_the_axes_μC_per_cm2": {"c": -24.5}, "quanta_between_branches_μC_per_cm2": {"c": 49.2}, "shifts_along_the_polarisation_Å": {"Ba": 0.07, "Zr": 0.05, "Ti1": 0.07, "Ti2": 0.18, "O1": 0.01, "O2": 0.02, "O3": -0.06, "O4": 0.02, "O5": 0.0}, "reference_band_gap_eV": 2.42, "reference_energy_above_the_crystal_meV_per_atom": 5.9, "reference_structure": {"space_group": "Im-3m", "cell": {"a": 8.094}, "sites": [["Ba", "8c", 0.25, 0.25, 0.25], ["Zr", "2a", 0, 0, 0], ["Ti", "6b", 0, 0.5, 0.5], ["O", "12d", 0.25, 0, 0.5], ["O", "12e", 0.2583, 0, 0]]}}, "ground_state": {"method": "r²SCAN", "program": "dft", "energy_above_hull_meV_per_atom": 7, "magnetic_order": "none"}, "notes_on_the_results": {"notes": ["The path has a gap at every point that was calculated.", "The search went on to far references, which take a large shear, or a shift of over 1.2 Å for some atom or 0.56 Å as a root mean square, but any that DFT was given couldn't be relaxed, or changed too far as it relaxed."]}, "run_times": {"this_property": ["r²SCAN relaxation (20 atoms, 32 k-points, 6 steps): 18 s on 4 vCPUs (AMD EPYC).", "r²SCAN relaxation, 4 runs (20 atoms): from 9 s (32 k-points, 4 steps) to 21 s (32 k-points, 18 steps) on 16 vCPUs (AMD EPYC), summing to 64 s.", "r²SCAN single point, 3 runs (20 atoms): from 11 s (6×6×6 k-mesh) to 21 s (144 k-points) on 4 vCPUs (AMD EPYC), summing to 52 s.", "r²SCAN single point with band energies, 2 runs (20 atoms, 32 k-points): 8 s (bands at 4 k-points) and 15 s (bands at 19 k-points) on 4 vCPUs (AMD EPYC).", "r²SCAN single point with Berry-phase polarisation, 5 runs (20 atoms, 5×5×5 k-mesh): 37 to 61 s each on 4 vCPUs (AMD EPYC), summing to 4.6 min.", "The learned potential PET-OMat, screening of polarisation-switching paths (20 atoms, 2 paths): 31 s on 4 vCPUs (Intel Xeon).", "Together these used 44 vCPU-minutes."]}}